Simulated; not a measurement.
{"formula": "MnCoCuGe2", "space_group": "Pmma", "property": "magnetic ground state among collinear orders", "method": {"name": "r²SCAN", "program": "dft", "known_error": "On metals of V to Ni other than oxides and halides in our tests, it told rightly whether a magnet has a net moment or is an antiferromagnet in 82 of 96, made strong magnets' net moments 14% too large on average, and gave moments to 13 of 22 that have no magnetic order. Its competing phases and elements may have used any of our builds. Put on one zero, their energies agreed within 0.13 meV per atom in nine of ten, but about one magnetic run in fifty ended in another state."}, "notes": ["The moments are spins alone, and a site's is that within a sphere whose radius is about 0.4 of its atom's shortest bond.", "A label such as Ge1 counts that element's sites, in the structure's order.", "r²SCAN puts the magnetic metals Cr, Fe and Co too low in energy beside many of their compounds, so one that has been made can seem unstable, most of all where that element is among its competing phases.", "Plain r²SCAN's moments in the antiferromagnetic metals that we tested were about right where the measured ones are large, but 1 to 2 μB too high where those are about 2 μB or less. Plain r²SCAN also gives moments, small or large, to many metals that have no magnetic order."], "caution": "Some of these results are doubtful; see the notes after them.", "values": {"magnetic_order": "antiferromagnetic", "kind_of_order_is_decided_in_this_method": true, "net_moment_μB_per_formula_unit": 0.0, "site_moments_μB": {"Mn": [3.23, -3.23], "Ge1": [0.08, -0.08], "Ge2": [0.05, -0.05]}, "list_of_orders": [{"order": "the ground state's order (spins opposed in none of the Mn–Mn pairs at 3.36 Å, none at 3.94 Å, none at 5.18 Å, all at 5.22 Å and all at 6.81 Å)", "energy_meV_per_magnetic_atom": -53}, {"order": "spins opposed in half of the Mn–Mn pairs at 3.36 Å, none at 3.94 Å, half at 5.18 Å, half at 5.22 Å and all at 6.81 Å", "energy_meV_per_magnetic_atom": -0.6}, {"order": "parallel spins", "energy_meV_per_magnetic_atom": 0}, {"order": "spins opposed in all of the Mn–Mn pairs at 3.36 Å, none at 3.94 Å, all at 5.18 Å, none at 5.22 Å and all at 6.81 Å", "energy_meV_per_magnetic_atom": 5.0}]}, "structure": {"cell": {"a": 5.039, "b": 3.94, "c": 6.8}, "sites": [["Mn", "2e", 0.25, 0, 0.3371], ["Co", "2a", 0, 0, 0], ["Cu", "2d", 0, 0.5, 0.5], ["Ge", "2e", 0.25, 0, 0.7023], ["Ge", "2f", 0.25, 0.5, 0.1006]], "relaxed_in": "r²SCAN", "starting_structure": "a calculated one, made by putting other elements into a structure from the Materials Project or the Crystallography Open Database and relaxing it with the learned potential PET-OMat"}, "ground_state": {"method": "r²SCAN", "program": "dft", "energy_above_hull_meV_per_atom": 60}, "notes_on_the_results": {"notes": ["By their coarse meshes of k-points, the list's energies can be several meV off.", "Spins are parallel out to 5.18 Å, and opposed in all of the Mn–Mn pairs at 5.23 Å and in none at 6.40 Å. The spins form (001) layers 2.2 to 4.6 Å apart, two up and two down.", "This is the lowest state found from 12 collinear starts. The list's distances and energies, per Mn, are from rougher runs with fewer k-points, on the structure relaxed from parallel spins. With the two compared states relaxed and with the full k-points, this state lies 53 meV per Mn below parallel spins. The list leaves out further states, from +11.9 up."]}}